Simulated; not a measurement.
{"formula": "Ba2ZrWO6", "space_group": "I4/mmm", "property": "band gap and magnetic moments under pressure", "method": {"name": "r²SCAN+U (U = 3 eV on W), from cells of slightly less and more volume with the shape and atoms relaxed, at 0 K", "program": "dft", "known_error": "In our tests of r²SCAN on nine mostly stiff crystals without moments, the gap's dE/d ln V was on average 1.0 eV from the measured one and its dE/dP 7 meV per GPa, though a soft crystal's error per GPa can be many times that, and those tests say nothing of a magnet's slopes."}, "notes": ["The slopes leave out spin–orbit coupling, which can change them.", "The remaining notes are on the crystal's structure and ground state.", "The gap in r²SCAN+U may be too narrow, but a U on Mo or W can also open a gap in a crystal that is really a metal.", "The magnetic orders were compared without spin–orbit coupling, which is strong on W, and can change which is lowest.", "r²SCAN+U can choose the wrong magnetic order, or give one to a crystal that really has none."], "caution": "The crystal's structure or ground state is in some doubt; see the notes after the results.", "values": {"gap_slope_with_pressure_meV_per_GPa": -18.0, "gap_slope_with_log_volume_eV": 3.1, "least_direct_gap_slope_with_log_volume_eV": 2.69, "log_moment_slope_with_log_volume": 0.43, "hydrostatic_bulk_modulus_GPa": 172}, "structure": {"cell": {"a": 5.829, "c": 8.402}, "sites": [["Ba", "4d", 0, 0.5, 0.25], ["Zr", "2a", 0, 0, 0], ["W", "2b", 0, 0, 0.5], ["O", "4e", 0, 0, 0.249], ["O", "8h", 0.2551, 0.2551, 0]], "relaxed_in": "r²SCAN+U (U = 3 eV on W)", "starting_structure": "a calculated one from the Alexandria database"}, "ground_state": {"method": "r²SCAN+U", "program": "dft", "energy_above_hull_meV_per_atom": 32, "band_gap_eV": 0.68, "band_gap_with_spin_orbit_eV": 0.61, "magnetic_order": "antiferromagnetic"}, "notes_on_the_results": {"notes": ["With 2% less and more volume (steps of 0.02 in ln V), and the shape and atoms relaxed, in the same magnetic order, the pressure changes by +3.59 and −3.28 GPa, which is a bulk modulus of 172 GPa. Each 1% of volume changes a by 0.32% and c by 0.37%.", "The r²SCAN+U gap changes by −63 meV when squeezed and by +61 meV when stretched, so dE/d ln V is 3.10 eV and dE/dP is −18.0 meV per GPa.", "The least direct gap changes by −55 meV when squeezed and by +52 meV when stretched, so its dE/d ln V is 2.69 eV and its dE/dP is −15.7 meV per GPa.", "The integral of the spin density's size, which is 0.20 μB per atom, changes by −0.87% when squeezed and by +0.84% when stretched, so d ln m/d ln V is 0.43.", "The remaining notes are on the crystal's structure and ground state.", "The lowest calculated mixture of competing phases rests on the fitted energy of W, with which that metal's compounds are usually off by 0.1 eV for each of its atoms, and seldom by over 0.3. Alloys and other metal-rich compounds of W are left out in r²SCAN+U, and one of them might lower the mixture."]}, "run_times": {"this_property": ["r²SCAN+U relaxation in a fixed cell, 7 runs (20 atoms, 150 k-points, spin-polarised): from 19 s (1 step) to 50 s (4 steps) on 16 vCPUs (AMD EPYC), summing to 4.0 min.", "r²SCAN+U single point with band energies, 3 runs (20 atoms, 150 k-points, bands at 59 k-points, spin-polarised): 18 to 31 s each on 16 vCPUs (AMD EPYC), summing to 77 s.", "Together these used 84 vCPU-minutes."]}}